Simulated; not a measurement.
{"material": "amorphous Ba₃₇Pb₂₃Te₄₀ oxide", "family": "optical oxide films and glasses", "design": {"base": "Pb", "second": "Te", "second_percent": 40, "third": "Ba", "third_percent": 37, "fourth": null, "fourth_percent": 0}, "nominal_atomic_percent": {"Ba": 15.42, "O": 58.33, "Pb": 9.58, "Te": 16.67}, "method": "The learned potential PET-MAD-S 1.6 cooled 6 melts of about 102 atoms (starting temperature 4100 to 4400 K) at 89 to 97 K/ps, with its pressure corrected to DFT's, to 45% of their starting temperature, and then to 300 K in a few ps. r²SCAN+rVV10 then relaxed each glass's atoms and volume at 0 K. Springs kept the hot anions from pairing. So fast a quench leaves more disorder than a real glass has, and the composition may really crystallise or unmix. VASP then calculated the cells in r²SCAN+rVV10 at one k-point, without spin. A cell counts as relaxed if no force is over 0.15 eV/Å. A learned potential proposes how the ions follow a strain or a field, and directions in which it slides are pinned. That can leave one cell's modulus a fifth too high. The moduli are Voigt's averages, an upper bound. Neighbours are counted within 1.32 times the cation's usual distance to its three nearest anions, and their means are over the cations. The mean bond length averages each kind of bond's median. The formation energy is from the elements' crystals and molecules, whose runs had their own cutoff and k-meshes, with no correction. The electrons' responses are plain r²SCAN's. The spectrum is of independent electrons on a finer mesh, with the empty bands raised by HSE06's shift. Tauc's line is fitted where α is 30,000 to 200,000 per cm, and no gap is given where it ends well below the cells' lowest transitions. The index is at 633 nm, from ε∞ in a finite field, with that spectrum's dispersion.", "check_against_measurements": {"summary": "Against measurements on dense films and bulk glasses of oxides and oxynitrides, this method's mean error, and its root-mean-square error in a change, were: density 1% low and 5% (45 cases); Young's modulus 18% low and 21% (29 cases); index 1% high and 3% (34 cases); dielectric constant κ 3% low and 37% (76 cases); Tauc gap 13% low and 23% (31 cases, and 1 with no value). Over amorphous materials of all sorts, they were 1% high and 2% for 50 bond lengths, and 1% high and 13% for 53 coordination numbers. No formation energy or thermal conductivity was compared.", "properties": {"density": {"bar": "met", "least_change_taken_as_resolved": "12%"}, "Young's modulus": {"bar": "missed, with an error in a change of 21% (23% among films), against a bar of 11% and 64% for predicting no change", "least_change_taken_as_resolved": "26%"}, "refractive index": {"bar": "missed, with an error in a change of 4.1% among films, against a bar of 3.5% and 19% for predicting no change", "least_change_taken_as_resolved": "7%"}, "dielectric constant κ": {"bar": "missed, with an error in a change of 37% (45% among films), against a bar of 15% and 90% for predicting no change", "least_change_taken_as_resolved": "57%"}, "Tauc gap": {"bar": "missed, with an error in a change of 23%, against a bar of 9% and 39% for predicting no change", "least_change_taken_as_resolved": "26%"}, "mean bond length": {"bar": "missed, with an error in a change of 2.7% among films, against a bar of 2% and 22% for predicting no change", "least_change_taken_as_resolved": "4%"}, "mean coordination number": {"bar": "missed, with an error in a change of 13% (15% among films), against a bar of 10% and 69% for predicting no change", "least_change_taken_as_resolved": "17%"}}}, "density_g_per_cm3": {"mean": 5.846, "standard_error": 0.086, "cells": 6}, "youngs_modulus_gpa": {"mean": 32.26, "standard_error": 1.291, "cells": 6}, "refractive_index": {"mean": 1.995, "standard_error": 0.026, "cells": 4}, "static_dielectric_constant": {"mean": 14.098, "standard_error": 0.917, "cells": 4}, "tauc_gap_ev": {"mean": 3.197, "standard_error": 0.157, "cells": 4}, "mean_coordination": {"mean": 4.902, "standard_error": 0.057, "cells": 6}, "mean_bond_length_angstrom": {"mean": 2.452, "standard_error": 0.004, "cells": 6}, "formation_energy_ev_per_atom": {"mean": -1.861, "standard_error": 0.004, "cells": 6}, "reuss_lower_bound_on_youngs_modulus_gpa": 28.684, "neighbours": {"Ba": {"O": {"number": 7.223, "median_distance_angstrom": 2.766}}, "O": {"Ba": {"number": 1.902, "median_distance_angstrom": 2.766}, "Pb": {"number": 0.658, "median_distance_angstrom": 2.358}, "Te": {"number": 0.941, "median_distance_angstrom": 1.885}}, "Pb": {"O": {"number": 3.983, "median_distance_angstrom": 2.358}}, "Te": {"O": {"number": 3.294, "median_distance_angstrom": 1.885}}}, "spectrum": {"note": "Near and below the gap it includes the defect states that so fast a quench leaves.", "photon_energy_ev": [2.2, 2.7, 3.2, 3.7, 4.2, 4.7, 5.2, 5.7, 6.2], "epsilon_2": [0.0, 0.0, 0.024, 0.356, 0.897, 1.809, 2.92, 3.892, 4.037]}, "notes_on_the_results": {"remarks": ["HSE06's highest filled and lowest empty levels at Γ, which may be a defect's, lie 3.53, 3.17, 3.06, 3.48 eV apart in the cells. It puts the six levels on each side of the gap 0.75 eV further apart, on average, than r²SCAN does.", "Tauc's line is fitted to the cells' mean r²SCAN spectrum of independent electrons, raised by that much, where α is 30,000 to 200,000 cm⁻¹. α first reaches 10,000 cm⁻¹ at 3.50 eV and 100,000 cm⁻¹ at 4.35 eV.", "The cells' own indices are 2.052, 1.991, 2.006, 1.928, and those cells' mean density is 5.844 g/cm³."]}, "run_times": ["melt and quench on the learned potential PET-MAD-S 1.6 (with VASP's single points, to correct its pressure), 6 runs (99 to 103 atoms): 9,876 to 20,886 s each on 4 vCPUs (AMD EPYC).", "r²SCAN+rVV10 relaxation in VASP, 6 runs (99 to 103 atoms): 891 to 5,256 s each on 16 vCPUs (AMD EPYC, Intel Xeon).", "r²SCAN response to a field in VASP, 4 runs (99 to 103 atoms): 1,774 to 4,407 s each on 16 vCPUs (AMD EPYC, Intel Xeon).", "r²SCAN+rVV10 force constants in VASP, 4 runs (99 to 103 atoms): 548 to 1,411 s each on 16 vCPUs (AMD EPYC, Intel Xeon).", "r²SCAN+rVV10 elastic constants in VASP, 6 runs (99 to 103 atoms): 931 to 4,022 s each on 16 vCPUs (AMD EPYC, Intel Xeon).", "HSE06 levels in VASP, 4 runs (99 to 103 atoms): 317 to 628 s each on 16 vCPUs (AMD EPYC, Intel Xeon).", "r²SCAN optical spectrum in VASP, 4 runs (99 to 103 atoms): 808 to 1,559 s each on 16 vCPUs (AMD EPYC, Intel Xeon).", "r²SCAN response to a field in VASP (again, by damped steps, as the Born charges had missed their sum rule) (103 atoms): 3,589 s on 16 vCPUs (AMD EPYC)."]}